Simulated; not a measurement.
{"formula": "Y2PtGa3", "space_group": "Cm", "property": "optical response and colour of a metal", "method": {"name": "r²SCAN", "program": "dft", "known_error": "In our tests on 21 metals, its reflectance near 633 nm missed the measured one by 4 percentage points in the median, but by 19 to 28 in copper, TiN and AuAl₂, and in an earlier test by 38 in VN."}, "notes": ["The spectrum is that of independent particles, without local fields or spin–orbit coupling. The free electrons' damping isn't calculated, but taken as 0.1 eV. The transitions between bands are smeared by 0.1 eV, and their lifetimes, which would smooth peaks and dips, are left out.", "A reflectance is a flat surface's at normal incidence, and the colour is that of its mirror reflection in daylight. They and ε are means over polarisations. The film is free-standing and has that mean ε, and the sunlight is AM1.5G. The sphere is far smaller than the wavelength, and a value for a range is a mean over photon energy. The dip is the lowest clear local minimum from 390 to 750 nm, and its place is only rough.", "The lowest plasmon is taken as the first energy at which ε₁ rises through zero with an ε₂ under 2, or under 5 if that zero is sharp. The strongest peak of energy loss can lie far higher. Over 8 eV ε₁ often grazes zero, so the plasmon can be many eV wide, and another zero could have counted. Its energy hasn't been tested against measurement."], "structure": {"cell": {"a": 10.286, "b": 4.404, "c": 7.124, "beta": 132.44}, "sites": [["Y", "2a", 0, 0, 0], ["Y", "2a", 0.0853, 0, 0.5929], ["Pt", "2a", 0.3737, 0, 0.5856], ["Ga", "2a", 0.3762, 0, 0.1988], ["Ga", "2a", 0.6986, 0, 0.9959], ["Ga", "2a", 0.7069, 0, 0.4049]], "relaxed_in": "r²SCAN", "starting_structure": "a calculated one from the Alexandria database"}, "values": {"unscreened_plasma_energy_of_free_electrons_eV": 3.42, "least_unscreened_plasma_energy_over_polarisations_eV": 2.79, "polarisation_of_plasmon_and_onset": "in the direction in which the crystal conducts best", "lowest_plasmon_eV": 14.15, "interband_onset_eV": null, "reflectance_percent": {"450 nm": 44, "550 nm": 50, "633 nm": 56, "650 nm": 56}, "permittivity_at_633_nm": {"ε1": -1.8, "ε2": 21}, "dip_in_reflectance": {"wavelength_nm": 450, "reflectance_percent": 44}, "interband_ε2": {"0.5 eV": 48, "0.75 eV": 40, "1 eV": 34, "1.25 eV": 26, "1.5 eV": 23, "2 eV": 20, "3 eV": 14, "5 eV": 8.8}, "plasmonic_quality_−ε1/ε2_at_633_nm": 0.08, "colour_CIELAB": {"L*": 77, "a*": 2, "b*": 7, "C*": 7}, "sunlight_absorbed_by_an_opaque_piece_percent": 45, "daylight_through_a_10_nm_film_percent": 27, "width_of_hyperbolic_range_eV": 0.0, "absorption_of_a_small_sphere_in_water_um2_per_um3": {"400 to 700 nm": 16, "700 to 1350 nm": 5.5}, "mean_interband_ε2_from_800_to_2500_nm": 33}, "ground_state": {"method": "r²SCAN", "program": "dft", "energy_above_hull_meV_per_atom": 26, "magnetic_order": "none"}, "notes_on_the_results": {"notes": ["The free electrons' plasma energy is 3.42 eV (3.9 along b, 3.5 nearly perpendicular to the ab plane and 2.8 at 8° from a). The plasmon is given for light polarised in the direction in which the crystal conducts best. That polarisation's ε₁ first rises through zero at 1.58 eV, but with an ε₂ of 16 that is too damped to count as a plasmon. The lowest zero that is sharp, or has little loss, is the plasmon at 14.15 eV.", "For light polarised in the direction in which the crystal conducts best, the ε₂ of the transitions between bands is already over 1 at 0.3 eV, the lowest energy that is looked at, so no onset is given. A clear window, in which it stays under 1 just above the plasmon, is looked for only where the plasmon lies under 5 eV.", "At 633 nm, by axis, ε is −6.6 + 20i at 11° from c, 0.49 + 26i at 53° from a and 0.71 + 17i along b. Depending on the polarisation, the reflectance runs from 50 to 61%, a contrast of 11 points.", "The absorption of a small sphere of it in water has no strong, clear peak between 0.5 and 5 eV, but rises to 62 μm² per μm³ by 5 eV. The sphere's plasmon needs ε₁ near −3.5 and a small ε₂.", "From 0.37 eV to 3.73 eV, ε₁ is negative for one polarisation and positive for another, and that is the widest of several such stretches. But to count as hyperbolic it has to be larger in size than ε₂ in both, and no such range is 0.05 eV wide. Within that stretch it comes nearest at 1.16 eV, where ε is −11 + 23i along b and 15 + 33i at 3° from c."]}, "run_times": {"this_property": ["r²SCAN single point with independent-particle optics (6 atoms, 480 k-points, 50 empty bands, k·p interpolation between the k-points): 30 min on 4 vCPUs (AMD EPYC)."]}}